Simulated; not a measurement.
{"formula": "PaH2Te", "space_group": "Pmmn", "property": "plasma frequency and Fermi velocity", "method": {"name": "r²SCAN", "program": "The DFT code and BoltzTraP2 26.3.1", "known_error": "In our tests on 28 metals, its plasma frequencies missed the measured ones by 13% in the median and were mostly too high, most of all in the magnets Fe and FeSn, at 1.7 and 2.6 times the measured."}, "notes": ["BoltzTraP2 interpolated the bands from 4940 irreducible k-points. The sums over the Fermi surface are at 300 K, without spin–orbit coupling. The plasma frequency is Drude's, unscreened. All electrons are taken to have one mean free path λ, which isn't calculated. Correlations that make electrons heavier are left out.", "In reality an actinide's 5f bands are much changed by spin–orbit coupling and by correlation, which are left out, so these figures are only a rough guide wherever those bands reach the Fermi level.", "These are the figures of the magnetic order that is given, and can change much with that order.", "The remaining notes are on the crystal's structure and ground state.", "Few compounds of Pa have been made, so a missing competing phase is likelier than usual.", "A partly filled 5f shell has several states in r²SCAN, and a calculation can end in one that is up to 0.1 eV per atom above the lowest, with another gap and another ranking of the magnetic orders. In our tests, r²SCAN's volumes for metals with moments on uranium, plutonium or americium ran from 6% too small to 15% too large.", "The ground state's moments on protactinium are the spins alone, without the orbital moments that spin–orbit coupling brings. The real moments on protactinium, and their order, may be quite different, and in many such metals they vanish.", "DFT can miss strong correlation in the 5f bands of protactinium, so the real states at the Fermi level may be quite different.", "r²SCAN can give a metal moments that are too large, or that the real one lacks, and can choose the wrong order."], "caution": "Some of these results are doubtful; see the notes after them.", "values": {"plasma_frequency_eV": 0.53, "rms_fermi_velocity_1e5_m_per_s": 1.58, "resistivity_times_mean_free_path_1e-16_ohm_m2": 316, "lowest_plasma_frequency_eV": 0.27, "highest_plasma_frequency_eV": 0.64, "resistivity_times_mean_free_path_along_best_axis_1e-16_ohm_m2": 235, "resistivity_times_mean_free_path_along_worst_axis_1e-16_ohm_m2": 766, "spin_polarisation_of_current_percent": 100}, "structure": {"origin_choice": 2, "cell": {"a": 3.893, "b": 6.058, "c": 5.287}, "sites": [["Pa", "2a", 0.25, 0.25, 0.1214], ["H", "4e", 0.25, 0.5589, 0.8965], ["Te", "2b", 0.25, 0.75, 0.3782]], "relaxed_in": "r²SCAN", "starting_structure": "a guess, made by putting other elements into another crystal's structure, and relaxing or resizing it with learned potentials"}, "ground_state": {"method": "r²SCAN", "program": "dft", "energy_above_hull_meV_per_atom": 0, "magnetic_order": "ferromagnetic", "kind_of_order_is_decided_in_this_method": false}, "notes_on_the_results": {"notes": ["The plasma frequency is 0.64 eV along a, 0.59 along b and 0.27 along c, with a root mean square of 0.53.", "The resistivity times λ is 235 × 10⁻¹⁶ Ω m² along a, 255 along b and 766 along c, with a harmonic mean of 316.", "The mean plasma frequency is 0.53 eV for the majority spin and 0.00 eV for the minority spin, which add in squares. In these sums the two spins have 0.07 and 0.00 states per eV and atom. With one relaxation time, the current's spin polarisation is 100%, in favour of the majority spin.", "In this method it has few carriers, whose number rests on a slight overlap of the bands, so these figures are only rough.", "The remaining notes are on the crystal's structure and ground state.", "The magnetic order is undecided, since the lowest states are too close to rank with confidence.", "The ground state's bands, in r²SCAN, touch or overlap only slightly, and that functional can close a real gap.", "Spin–orbit coupling takes the ground state's density of states at the Fermi level from 0.09 to 0.13 per eV per atom."]}, "run_times": {"this_property": ["r²SCAN single point with band energies, 14 runs (8 atoms, 704 k-points, spin-polarised): from 11 s (bands at 320 k-points) to 34 s (bands at 988 k-points) on 16 vCPUs, summing to 5.0 min.", "BoltzTraP2, band interpolation and Boltzmann transport, 4 runs (8 atoms, 11 bands): from 3 s (112 irreducible k-points) to 17 s (1,872 irreducible k-points) on 4 vCPUs (AMD EPYC), summing to 27 s.", "BoltzTraP2, band interpolation and Boltzmann transport (8 atoms, 11 bands, 4,940 irreducible k-points): 69 s on 32 vCPUs (AMD EPYC).", "Together these used 2.0 vCPU-hours."]}}